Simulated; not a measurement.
{"formula": "V2CrGe6", "space_group": "C222", "property": "Bader charges", "method": {"name": "r²SCAN, with Bader's analysis of the density", "program": "our DFT code", "known_error": "In our tests on over 100 crystals, our DFT code's and VASP's mean charges of an element differed by 0.01 e in the median, and by about 0.3 e at most, in perchlorates, where our DFT code's match a calculation with all the electrons."}, "notes": ["A Bader charge is not an oxidation state: in a salt it's usually smaller, and in an alloy it also counts how the atoms share the space.", "Our own script averages the atoms' charges, and gives any maximum of the density on a bond between two like atoms of a non-metal or metalloid to those atoms.", "Electrons between the atoms, as in an electride, count as an atom's unless the density has a maximum there.", "The remaining notes are on the crystal's structure and ground state.", "r²SCAN puts the magnetic metals Cr, Fe and Co too low in energy beside many of their compounds, so one that has been made can seem unstable, most of all where that element is among its competing phases.", "r²SCAN can give a metal moments that are too large, or that the real one lacks, and can choose the wrong order."], "structure": {"cell": {"a": 4.746, "b": 8.313, "c": 6.626}, "sites": [["V", "4k", 0.25, 0.25, 0.6715], ["Cr", "2a", 0, 0, 0], ["Ge", "4g", 0, 0.3361, 0], ["Ge", "8l", 0.2497, 0.0855, 0.3355]], "relaxed_in": "r²SCAN", "starting_structure": "a calculated one from the Alexandria database"}, "values": {"mean_charges_e": {"V": 0.94, "Cr": 0.69, "Ge": -0.43}, "mean_basin_volumes_Å3": {"V": 10.7, "Cr": 11.3, "Ge": 16.3}}, "ground_state": {"method": "r²SCAN", "program": "our DFT code", "energy_above_hull_meV_per_atom": 120, "magnetic_order": "ferromagnetic"}, "run_times": {"this_property": ["Our DFT code, r²SCAN single point with Bader charges (9 atoms, 1,152 k-points, spin-polarised): 1.8 min on 16 vCPUs (Intel Xeon)."]}}